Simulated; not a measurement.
{"formula": "CePdBi", "space_group": "F-43m", "property": "quasiparticle band gap", "method": {"name": "G₀W₀ from r²SCAN, without phonons or spin–orbit coupling", "program": "VASP 6.6.1", "known_error": "In our one test on a compound of trivalent cerium, Ce₂O₃, G₀W₀ lay 0.8 eV under the measured optical gap from r²SCAN, and 0.2 above it from HSE06."}, "notes": ["The remaining notes are on the crystal's structure and ground state.", "r²SCAN leaves the 4f electron of trivalent Ce at the Fermi level, which can make an insulator a metal. A partly filled 4f shell has several states in r²SCAN, and a calculation can end in one that is up to 0.1 eV per atom above the lowest.", "In our tests on intermetallic compounds and pnictides of trivalent Ce, HSE06 narrowed the gap in over a third, and widened it in most others. So the gap in r²SCAN+rVV10 can be too wide as well as too narrow.", "With spin–orbit coupling a gap in r²SCAN+rVV10 is usually too narrow, so it needn't be nearer the real one than the gap without.", "r²SCAN+rVV10 can choose the wrong magnetic order, or give one to a crystal that really has none."], "caution": "The crystal's structure or ground state is in some doubt; see the notes after the results.", "structure": {"cell": {"a": 6.827}, "sites": [["Ce", "4a", 0, 0, 0], ["Pd", "4c", 0.25, 0.25, 0.25], ["Bi", "4b", 0.5, 0.5, 0.5]], "relaxed_in": "r²SCAN+rVV10", "starting_structure": "a calculated one from the Materials Project"}, "values": {"band_gap_eV": null}, "ground_state": {"method": "r²SCAN+rVV10", "program": "our DFT code", "energy_above_hull_meV_per_atom": 0, "band_gap_eV": 0.44, "band_gap_with_spin_orbit_eV": 0.32, "magnetic_order": "antiferromagnetic", "kind_of_order_is_decided_in_this_method": false}, "notes_on_the_results": {"notes": ["G₀W₀ gives no result. It moves a filled level above an empty one. Either r²SCAN has the bands at the gap in the wrong order, or our one step of GW wrongly closes a narrow gap, as its incomplete basis wrongly narrows r²SCAN's in pyrite. It counts as no value, but on 25 k-points and with nothing extrapolated, the gap was 0.66 eV at the start and 0.20 in G₀W₀.", "The remaining notes are on the crystal's structure and ground state.", "The magnetic order is undecided, since the lowest states are too close to rank with confidence.", "The gap depends on the order: in r²SCAN+rVV10 and on the same k-points, another state, with a net moment of 1.0 μB per formula unit, has a gap that is 0.14 eV narrower."]}, "run_times": {"this_property": ["Our DFT code, r²SCAN+rVV10 single point with band energies (6 atoms, 256 k-points, bands at 4 k-points, spin-polarised): 11 s on 4 vCPUs (AMD EPYC)."]}}